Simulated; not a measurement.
{"formula": "Ba2SrTe3", "space_group": "P-3m1", "property": "band gap under pressure", "method": {"name": "r²SCAN+rVV10, from cells of slightly less and more volume with the shape and atoms relaxed, at 0 K", "program": "dft", "known_error": "In our tests of r²SCAN on nine mostly stiff crystals without moments, the gap's dE/d ln V was on average 1.0 eV from the measured one and its dE/dP 7 meV per GPa, though a soft crystal's error per GPa can be many times that."}, "notes": ["The slopes leave out spin–orbit coupling, which can change them.", "The remaining notes are on the crystal's structure and ground state.", "The gap in r²SCAN+rVV10 is typically 20 to 30% too narrow, by our tests.", "With spin–orbit coupling a gap in r²SCAN+rVV10 is usually too narrow, so it needn't be nearer the real one than the gap without."], "values": {"gap_slope_with_pressure_meV_per_GPa": -63.0, "gap_slope_with_log_volume_eV": 2.13, "least_direct_gap_slope_with_log_volume_eV": 1.96, "hydrostatic_bulk_modulus_GPa": 33.7}, "structure": {"cell": {"a": 4.876, "c": 11.961}, "sites": [["Ba", "2d", "1/3", "2/3", 0.3277], ["Sr", "1a", 0, 0, 0], ["Te", "1b", 0, 0, 0.5], ["Te", "2d", "1/3", "2/3", 0.8446]], "relaxed_in": "r²SCAN+rVV10", "starting_structure": "a calculated one from the Open Quantum Materials Database"}, "ground_state": {"method": "r²SCAN+rVV10", "program": "dft", "energy_above_hull_meV_per_atom": 6, "band_gap_eV": 1.92, "band_gap_with_spin_orbit_eV": 1.66, "magnetic_order": "none"}, "notes_on_the_results": {"notes": ["With 2% less and more volume (steps of 0.02 in ln V), and the shape and atoms relaxed, the pressure changes by +0.70 and −0.65 GPa, which is a bulk modulus of 33.7 GPa. Each 1% of volume changes a by 0.34% and c by 0.32%.", "The r²SCAN+rVV10 gap changes by −44 meV when squeezed and by +41 meV when stretched, so dE/d ln V is 2.13 eV and dE/dP is −63.0 meV per GPa.", "The least direct gap changes by −40 meV when squeezed and by +38 meV when stretched, so its dE/d ln V is 1.96 eV and its dE/dP is −58.0 meV per GPa."]}, "run_times": {"this_property": ["r²SCAN+rVV10 relaxation in a fixed cell, 5 runs (6 atoms, 243 k-points): from 7 s (1 step) to 17 s (3 steps) on 16 vCPUs (AMD EPYC), summing to 51 s.", "r²SCAN+rVV10 single point with band energies, 3 runs (6 atoms, 50 k-points, bands at 15 k-points): 8 to 11 s each on 4 vCPUs (AMD EPYC), summing to 27 s.", "Together these used 15 vCPU-minutes."]}}